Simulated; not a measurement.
{"formula": "La2Ru3Ge5", "space_group": "Ibam", "property": "vacancy", "of": {"defect": "Ru vacancy", "site": ["Ru", "8j", 0.0946, 0.6451, 0], "charge": 0}, "method": {"name": "r²SCAN supercell, relaxed in a fixed cell", "program": "dft", "known_error": "In 25 pure metals the vacancy's energy was 0.3 eV from the measured one on average and up to 1.1 eV off; no alloy or metallic compound was checked, and of magnetic compounds only two oxides, whose O vacancies were 0.3 and 0.9 eV too high."}, "notes": ["It is in a supercell of 60 atoms that repeats every 10.0 Å.", "In the compound the chemical potential of Ru is at most its element's, and wherever it is lower, the vacancy costs less by as much.", "An element's sites are numbered in the order in which the structure lists them."], "caution": "The crystal's structure or ground state is in some doubt; see the notes after the results.", "values": {"formation_energy_with_its_atom_put_in_its_element_eV": 1.31, "the_same_with_no_atom_moved_eV": 1.72, "element_as": "hcp Ru (space group P6_3/mmc)", "change_of_net_moment_muB": 0.0}, "structure": {"cell": {"a": 10.03, "b": 12.557, "c": 5.929}, "sites": [["La", "8j", 0.2308, 0.3643, 0], ["Ru", "4a", 0, 0, 0.25], ["Ru", "8j", 0.0946, 0.6451, 0], ["Ge", "4b", 0.5, 0, 0.25], ["Ge", "8g", 0, 0.2117, 0.25], ["Ge", "8j", 0.1669, 0.0925, 0]], "relaxed_in": "r²SCAN", "starting_structure": "a calculated one from the Materials Project"}, "ground_state": {"method": "r²SCAN", "program": "dft", "energy_above_hull_meV_per_atom": 14, "magnetic_order": "none"}, "notes_on_the_results": {"notes": ["Of the sites that DFT relaxed, the cheapest is Ru2.", "Relaxing moves the nearest atoms: 5 Ge by between 0.06 Å inwards and 0.14 Å outwards.", "One La lies 7.2 Å away, about as far as the supercell reaches, yet its bond to one Ru, which is 4.1 Å from the defect, goes from 3.26 to 3.42 Å. So the distortion may be that of the defect and its copies together, and a lone one's may differ. A learned potential (PET-OMat) gave DFT its first guesses, and found no other low minimum by pushing the atoms around this vacancy. Also relaxed: Ru1, 0.66 eV higher (its largest move is Ge's 0.15 Å). That comparison is only on the relaxation's coarser k-points.", "The remaining notes are on the crystal's structure and ground state.", "Learned potentials relaxed some other structures of this formula and put them higher, and DFT didn't calculate them, so one may still be lower."]}, "run_times": {"this_property": ["The learned potential PET-OMat, relaxations of a supercell with a vacancy (59 atoms, 2 defect positions): 33 s on 16 vCPUs (AMD EPYC).", "r²SCAN relaxation in a fixed cell, 3 runs (16 k-points, 6 steps): from 45 s (59 atoms) to 59 s (60 atoms) on 16 vCPUs (AMD EPYC), summing to 2.6 min.", "r²SCAN single point, 8 runs: from 25 s (20 atoms, 432 k-points) to 2.6 min (59 atoms, 144 k-points) on 16 vCPUs (AMD EPYC), summing to 8.5 min.", "r²SCAN single point (20 atoms, 48 k-points): 15 s on 4 vCPUs (AMD EPYC).", "Together these used 3.1 vCPU-hours.", "Its runs, timed or not, include those on the perfect crystal, but not any shared ones behind its element's energy."]}}